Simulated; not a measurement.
{"formula": "Hf3AlO", "space_group": "Cmcm", "property": "orbital make-up of the electronic states", "method": {"name": "r²SCAN, with Löwdin's projections of the states", "program": "our DFT code", "known_error": "In our tests on 61 crystals, our DFT code and VASP agreed within 0.05 eV on a centre and 1 point on a share nine times in ten, but another choice of orbitals often changes a share by 10 to 60% of itself, and typically moves a centre by 0.1 eV, or by 0.3 for an early metal's d and 0.7 for a metal's p."}, "notes": ["Our DFT code projects the states on free atoms' orbitals, made orthogonal by Löwdin's method, and our own script averages over energy, so counts and shares are approximate.", "A shell's centre is the mean energy of the middle 80% of its filled states, over all its element's atoms, and its marks are the means around their 10% and 90% points. Its count includes its share of the bonds, so a formally empty shell has one too.", "What a shell has below the lowest energy that is counted, as in the 2s bands of N, O and F, is left out, so its count can be short.", "Energies are from the Fermi level, and states are counted down to −12 eV. A shell may have gaps between its marks, so its centre is a mean and needn't be a level. Weight in a distant band can pull a mark far out, and the centre too.", "Densities of states are of both spins, and are converged to about 5%, except beside narrow peaks and in dips. Those at the Fermi level are averaged over about 0.1 eV, so beside a steep edge they take in its tail.", "The rest of the states lies in shells that aren't named, such as most elements' outer s, or in no orbital, as between the atoms. Most metals' empty p shells aren't projected on, so their neighbours' counts and shares take in part of that weight.", "These states are calculated without spin–orbit coupling, which would split Hf 5d."], "values": {"filled_shells": {"Hf 5d": {"electrons_per_atom": 2.9, "centre_eV": -2.15, "lower_mark_eV": -6.8, "upper_mark_eV": -0.4}, "Al 3p": {"electrons_per_atom": 2.4, "centre_eV": -2.62, "lower_mark_eV": -5.2, "upper_mark_eV": -0.9}, "O 2p": {"electrons_per_atom": 4.8, "centre_eV": -7.46, "lower_mark_eV": -8.2, "upper_mark_eV": -5.7}}, "states_at_the_fermi_level_per_eV_per_atom": 0.47, "mean_states_per_eV_per_atom_in_ranges_from_the_fermi_level": {"−1.5 to 0 eV": 0.62, "−0.3 to 0 eV": 0.49, "0 to 0.3 eV": 0.39, "0 to 1.5 eV": 0.43}, "shares_at_the_fermi_level_percent": {"Hf 5d": 82, "Al 3p": 7, "O 2p": 4, "the rest": 8}, "states_at_the_fermi_level_per_eV_per_atom_of_its_element": {"Hf 5d": 0.65, "Al 3p": 0.16, "O 2p": 0.087}}, "structure": {"cell": {"a": 3.293, "b": 11.377, "c": 8.796}, "sites": [["Hf", "4c", 0, 0.0432, 0.25], ["Hf", "8f", 0, 0.3631, 0.0461], ["Al", "4c", 0, 0.7417, 0.25], ["O", "4a", 0, 0, 0]], "relaxed_in": "r²SCAN", "starting_structure": "a calculated one from the Alexandria database"}, "ground_state": {"method": "r²SCAN", "program": "our DFT code", "energy_above_hull_meV_per_atom": 54, "magnetic_order": "none"}, "notes_on_the_results": {"notes": ["Within 1.5 eV of the Fermi level the density of states, per eV and atom and averaged over about 0.1 eV, is highest (0.97) at −0.65 eV. It stays above half of that from −2.58 to −0.18 eV, which reaches beyond those 1.5 eV. Within 1.5 eV of the Fermi level it is lowest (0.34) at +0.30 eV."]}, "run_times": {"this_property": ["Our DFT code, r²SCAN single point with density of states (10 atoms, 484 k-points, 3,528-point k-mesh for the density of states): 54 s on 16 vCPUs (AMD EPYC)."]}}